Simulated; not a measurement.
{"formula": "Mn2IrSi", "space_group": "I-4m2", "property": "Mössbauer parameters", "of": {"nucleus": "193Ir"}, "method": {"name": "r²SCAN", "program": "dft", "known_error": "These runs use the DFT code's usual PAW data, as the ground state did."}, "notes": ["The hyperfine field rests on the calculated magnetic order, leaves out its orbital and dipolar parts, which can be as large, and isn't given as a value. It has hardly been tested at this nucleus, and may be several times off.", "Spin–orbit coupling is left out, which can move the gradients at and beside Ir. In our tests it moved some heavy elements' by next to nothing, and Bi's in Bi₂Se₃ by over half.", "The gradients are those of the magnetic state, whose order, uneven filling of the orbitals or slight distortion can give a site a gradient or an asymmetry that the structure's symmetry forbids.", "The remaining notes are on the crystal's structure and ground state.", "r²SCAN can give a metal moments that are too large, or that the real one lacks, and can choose the wrong order.", "r²SCAN's large moments on Mn made several metals' volumes over 5% too large in our tests."], "caution": "The crystal's structure or ground state is in some doubt; see the notes after the results.", "structure": {"cell": {"a": 3.867, "c": 7.065}, "sites": [["Mn", "2a", 0, 0, 0], ["Mn", "2c", 0, 0.5, 0.25], ["Ir", "2b", 0, 0, 0.5], ["Si", "2d", 0, 0.5, 0.75]], "relaxed_in": "r²SCAN", "starting_structure": "a calculated one from the Alexandria database"}, "values": {"sites": {"Ir": {"isomer_shift_mm_per_s": 0.21, "quadrupole_splitting_mm_per_s": 1.54, "Vzz_1e21_V_per_m2": 9.72, "asymmetry": 0.4, "Vzz_axis": "at 50° to its shortest bond (to Si)", "contact_hyperfine_field_T": null}}}, "ground_state": {"method": "r²SCAN", "program": "dft", "energy_above_hull_meV_per_atom": 100, "magnetic_order": "antiferromagnetic", "kind_of_order_is_decided_in_this_method": false}, "notes_on_the_results": {"notes": ["The parameters are for atoms at rest. Velocities are for the γ ray of 73 keV. The splitting has the sign of eQVzz, for the ground level's tabulated quadrupole moment Q of +751 mb (Stone, IAEA, INDC(NDS)-0833, 2021).", "At Ir the calculation gives a contact hyperfine field of size 9.4 T.", "By Löwdin's projections in the DFT code, Ir's d orbitals hold 8.17 electrons, and dxy + dx²−y² − (dxz + dyz)/2 − dz² is +0.06, with z along the axis of Vzz. These counts move charge from anions to cations, so they compare only between sites with like neighbours, and to about 0.03 electron. A positive imbalance makes Vzz more positive, but uneven p orbitals, which aren't counted, often outweigh it.", "The isomer shift is against Ir metal, from the density at the nucleus by a straight line that is fitted to the measured shifts of 7 sites. So few sites make the known error itself unsure, and five of them are complex ions, which we calculated in salts of our own choice.", "The remaining notes are on the crystal's structure and ground state.", "The magnetic order is undecided, since the lowest states are too close to rank with confidence.", "In its magnetic order, a distortion strains the crystal by up to 1.9% and shifts atoms by up to 0.05 Å, which is averaged out in the structure that is given."]}, "run_times": {"this_property": ["r²SCAN single point with electric field gradients (8 atoms, 3,888 k-points, spin-polarised): 2.8 min on 16 vCPUs (Intel Xeon).", "r²SCAN single point with electric field gradients on a coarser k-mesh as a check (8 atoms, 1,944 k-points, spin-polarised): 51 s on 16 vCPUs (Intel Xeon).", "r²SCAN single point (8 atoms, 882 k-points, spin-polarised): 71 s on 16 vCPUs (Intel Xeon).", "Together these used 77 vCPU-minutes."]}}